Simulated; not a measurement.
{"material": "Al(001) on TiO₂(001) (anatase structure)", "family": "metal films on ceramics with which they would react", "design": {"metal": "Al(001)", "substrate": "anatase(001)"}, "interface": "Al(001) on TiO₂(001) (anatase structure)", "metal_structure": "fcc", "model": "A clean film on a clean face, at 0 K. It is strained to a common cell with at least six of its atoms to a layer, and never to a smaller one or a multiple of that, even where the two lattices match, so it usually meets the face at many different sites. The work of adhesion is the work to part them, or twice the metal's surface energy if that is less. The contact angle follows from it by the Young–Dupré equation.", "method": "r²SCAN+rVV10 with PAW at 450 eV, in the DFT code. The learned potential PET-MAD searched for the face's reconstruction and the film's placing, and DFT relaxed the lowest that it found, with the ceramic's lower half held and the film's outer layers rigid. There is no dipole correction. Each material's crystal and surface energy, and an insulator's band edges, were calculated once beforehand, and aren't among this design's timed runs.", "check_against_measurements": {"summary": "This method failed its check. On 45 pairs that would react, changes in the work of adhesion were 1.3 J/m² from those of liquid drops, mostly read at second hand, where 0.45 was allowed and predicting none gives 0.94. Under half of the large changes had the right sign. The drops' works were divided by 0.78, for temperature. A real drop lies on the products of its reaction, while this film lies on the unreacted crystal. The angle was not scored, and the height and any barrier are unchecked.", "properties": {}}, "warnings": ["A barrier below about 1 eV may be no barrier at all, since r²SCAN's Fermi level stops near its own conduction edge, which lies up to 0.8 eV below HSE06's.", "There is no Hubbard U, and no spin unless the metal is a magnet, so electrons that pass to the oxide's cations are poorly described."], "work_of_adhesion_J_per_m2": 1.16, "work_to_part_J_per_m2": 1.16, "work_to_part_before_sides_relax_J_per_m2": 1.84, "work_to_part_by_PET_MAD_J_per_m2": 1.04, "given_back_as_sides_relax_J_per_m2": {"film": 0.2, "ceramic": 0.49}, "contact_angle_degrees": 92, "metal_surface_energy_J_per_m2": 1.2, "ceramic_surface_energy_mean_of_both_faces_J_per_m2": 1.35, "first_layer_above_highest_ceramic_atom_angstrom": 1.62, "first_layer_to_nearest_ceramic_atom": {"Al–O": {"least_angstrom": 1.76, "mean_angstrom": 2.42, "film_atoms": 9, "film_atoms_near_the_least": 5, "near_means_within_angstrom": 0.35}, "Al–Ti": {"least_angstrom": 2.91, "mean_angstrom": 3.06, "film_atoms": 9, "film_atoms_near_the_least": 8, "near_means_within_angstrom": 0.35}}, "in_the_top_angstrom_of_a_cell_of_the_bare_face": "2 O and 1 Ti", "area_angstrom2": 71.3, "film_principal_strains": [-0.0024, -0.0024], "angle_as_laid_between_film_shortest_in_plane_bond_and_face_shortest_repeat_degrees": 26.6, "k_mesh": [3, 3, 1], "electron_barrier_with_HSE06_edges_eV": 0.04, "ceramic_HSE06_gap_on_its_mesh_eV": 3.67, "barrier_range_over_the_middle_atoms_eV": 0.49, "barrier_definition": "The bulk's HSE06 conduction edge, lined up on the electrostatic potential at the slab's middle atoms, less the slab's r²SCAN+rVV10 Fermi level. The range is the span of those atoms' line-ups. That span is between single sites of a thin, relaxed slab, and isn't the mean's error. In 173 test designs the innermost atoms alone moved the mean by at most about 0.25 eV.", "bulk_HSE06_and_r2SCAN_edges_seconds_on_16_CPUs": 140, "structure_relaxed_by_PET_MAD": {"cell_angstrom": [[3.776, 7.551, 0.0], [-7.551, 3.776, 0.0], [0.0, 0.0, 27.513]], "elements": ["O", "O", "O", "O", "O", "Ti", "Ti", "Ti", "Ti", "Ti", "O", "O", "O", "O", "O", "O", "O", "O", "O", "O", "Ti", "Ti", "Ti", "Ti", "Ti", "O", "O", "O", "O", "O", "O", "O", "O", "O", "O", "Ti", "Ti", "Ti", "Ti", "Ti", "O", "O", "O", "O", "O", "O", "O", "O", "O", "O", "Ti", "Ti", "Ti", "Ti", "Ti", "O", "O", "O", "O", "O", "Al", "Al", "Al", "Al", "Al", "Al", "Al", "Al", "Al", "Al", "Al", "Al", "Al", "Al", "Al", "Al", "Al", "Al", "Al", "Al", "Al", "Al", "Al", "Al", "Al", "Al", "Al", "Al", "Al", "Al", "Al", "Al", "Al", "Al", "Al", "Al"], "positions_angstrom": [[-3.775, 5.462, 5.5], [-3.775, 9.238, 5.5], [0.001, 1.686, 5.5], [0.001, 5.462, 5.5], [0.001, 9.238, 5.5], [-3.775, 3.813, 6.056], [-3.775, 7.588, 6.056], [0.001, 0.037, 6.056], [0.001, 3.813, 6.056], [0.001, 7.588, 6.056], [-1.887, 3.582, 6.418], [-1.887, 7.357, 6.418], [-5.663, 3.582, 6.418], [-5.663, 7.357, 6.418], [1.888, 7.357, 6.418], [-3.775, 3.867, 7.98], [-3.775, 7.643, 7.98], [0.0, 0.092, 7.98], [0.0, 3.867, 7.98], [0.0, 7.643, 7.98], [-1.887, 3.743, 8.373], [-1.887, 7.518, 8.373], [-5.662, 3.743, 8.373], [-5.662, 7.518, 8.373], [1.889, 7.518, 8.373], [-1.888, 5.664, 8.784], [-1.888, 9.439, 8.784], [-5.664, 5.664, 8.784], [1.888, 5.664, 8.784], [-1.888, 1.888, 8.784], [-1.913, 3.77, 10.369], [-1.891, 7.544, 10.39], [-5.624, 3.759, 10.366], [1.922, 3.78, 10.395], [1.87, 7.554, 10.383], [-1.83, 5.649, 10.752], [-1.946, 9.421, 10.75], [-5.606, 5.65, 10.721], [1.904, 5.654, 10.762], [-1.92, 1.879, 10.724], [-3.727, 5.682, 11.165], [-3.78, 9.534, 11.232], [-0.01, 1.94, 11.099], [0.033, 5.698, 11.259], [-3.813, 1.856, 11.24], [-1.844, 5.377, 12.771], [-1.946, 9.365, 12.807], [-5.664, 5.395, 12.65], [1.94, 5.659, 12.812], [-1.897, 1.934, 12.751], [-3.77, 5.272, 13.066], [-3.777, 9.773, 13.24], [0.002, 1.953, 12.987], [0.03, 5.583, 13.241], [-3.804, 1.762, 13.137], [-3.951, 3.58, 13.947], [-3.862, 6.542, 14.283], [-3.802, 11.516, 13.853], [0.292, 3.67, 13.681], [-0.005, 7.53, 13.809], [-0.821, 11.105, 15.699], [1.715, 9.868, 16.014], [-3.584, 11.938, 15.665], [-2.538, 9.012, 15.946], [0.105, 7.527, 15.666], [-5.285, 9.45, 15.895], [0.061, 14.0, 16.039], [2.589, 12.676, 16.132], [-3.084, 14.693, 15.49], [-1.858, 13.161, 17.76], [0.687, 11.91, 17.933], [3.236, 10.663, 18.077], [-2.996, 10.632, 18.033], [-0.435, 9.367, 17.897], [2.066, 8.01, 17.876], [-4.333, 8.144, 18.047], [-1.779, 6.987, 17.953], [0.69, 5.618, 18.073], [-1.159, 11.279, 20.018], [1.358, 10.02, 20.018], [-3.676, 12.538, 20.018], [-2.417, 8.762, 20.018], [0.1, 7.503, 20.018], [-4.934, 10.02, 20.018], [0.1, 13.796, 20.018], [2.617, 12.538, 20.018], [-2.417, 15.055, 20.018], [-1.788, 13.167, 22.013], [0.729, 11.908, 22.013], [3.246, 10.65, 22.013], [-3.046, 10.65, 22.013], [-0.529, 9.391, 22.013], [1.988, 8.133, 22.013], [-4.305, 8.133, 22.013], [-1.788, 6.874, 22.013], [0.729, 5.616, 22.013]]}, "structure_relaxed_by_DFT": {"cell_angstrom": [[3.776, 7.551, 0.0], [-7.551, 3.776, 0.0], [0.0, 0.0, 27.513]], "elements": ["O", "O", "O", "O", "O", "Ti", "Ti", "Ti", "Ti", "Ti", "O", "O", "O", "O", "O", "O", "O", "O", "O", "O", "Ti", "Ti", "Ti", "Ti", "Ti", "O", "O", "O", "O", "O", "O", "O", "O", "O", "O", "Ti", "Ti", "Ti", "Ti", "Ti", "O", "O", "O", "O", "O", "O", "O", "O", "O", "O", "Ti", "Ti", "Ti", "Ti", "Ti", "O", "O", "O", "O", "O", "Al", "Al", "Al", "Al", "Al", "Al", "Al", "Al", "Al", "Al", "Al", "Al", "Al", "Al", "Al", "Al", "Al", "Al", "Al", "Al", "Al", "Al", "Al", "Al", "Al", "Al", "Al", "Al", "Al", "Al", "Al", "Al", "Al", "Al", "Al", "Al"], "positions_angstrom": [[-3.775, 5.462, 5.5], [-3.775, 9.238, 5.5], [0.001, 1.686, 5.5], [0.001, 5.462, 5.5], [0.001, 9.238, 5.5], [-3.775, 3.813, 6.056], [-3.775, 7.588, 6.056], [0.001, 0.037, 6.056], [0.001, 3.813, 6.056], [0.001, 7.588, 6.056], [-1.887, 3.582, 6.418], [-1.887, 7.357, 6.418], [-5.663, 3.582, 6.418], [-5.663, 7.357, 6.418], [1.888, 7.357, 6.418], [-3.775, 3.867, 7.98], [-3.775, 7.643, 7.98], [0.0, 0.092, 7.98], [0.0, 3.867, 7.98], [0.0, 7.643, 7.98], [-1.887, 3.743, 8.373], [-1.887, 7.518, 8.373], [-5.662, 3.743, 8.373], [-5.662, 7.518, 8.373], [1.889, 7.518, 8.373], [-1.888, 5.664, 8.784], [-1.888, 9.439, 8.784], [-5.664, 5.664, 8.784], [1.888, 5.664, 8.784], [-1.888, 1.888, 8.784], [-1.895, 3.766, 10.352], [-1.872, 7.541, 10.377], [-5.653, 3.758, 10.364], [1.916, 3.777, 10.375], [1.87, 7.554, 10.378], [-1.827, 5.657, 10.754], [-1.929, 9.429, 10.776], [-5.645, 5.662, 10.729], [1.937, 5.666, 10.777], [-1.939, 1.89, 10.752], [-3.74, 5.657, 11.132], [-3.766, 9.495, 11.238], [-0.021, 1.924, 11.113], [0.037, 5.679, 11.239], [-3.81, 1.894, 11.263], [-1.849, 5.378, 12.741], [-1.936, 9.288, 12.8], [-5.665, 5.504, 12.662], [1.939, 5.636, 12.767], [-1.897, 1.952, 12.757], [-3.76, 5.34, 13.017], [-3.778, 9.668, 13.288], [0.002, 1.955, 13.008], [0.037, 5.584, 13.196], [-3.813, 1.767, 13.199], [-4.0, 3.66, 13.882], [-3.795, 6.715, 14.156], [-3.769, 11.462, 13.709], [0.28, 3.715, 13.698], [0.012, 7.482, 13.783], [-0.798, 11.133, 15.632], [1.706, 9.875, 15.898], [-3.586, 11.863, 15.543], [-2.439, 9.011, 15.964], [0.103, 7.517, 15.624], [-5.174, 9.489, 15.903], [0.008, 14.118, 15.907], [2.52, 12.628, 16.032], [-3.038, 14.679, 15.456], [-1.881, 13.123, 17.574], [0.662, 11.937, 17.845], [3.236, 10.622, 17.972], [-3.026, 10.639, 17.986], [-0.427, 9.387, 17.852], [2.042, 8.019, 17.77], [-4.333, 8.119, 18.024], [-1.781, 6.957, 17.859], [0.656, 5.596, 17.954], [-1.17, 11.257, 20.026], [1.347, 9.998, 20.026], [-3.687, 12.515, 20.026], [-2.428, 8.74, 20.026], [0.089, 7.481, 20.026], [-4.946, 9.998, 20.026], [0.089, 13.774, 20.026], [2.606, 12.515, 20.026], [-2.428, 15.032, 20.026], [-1.799, 13.145, 22.02], [0.718, 11.886, 22.02], [3.235, 10.628, 22.02], [-3.058, 10.628, 22.02], [-0.541, 9.369, 22.02], [1.976, 8.11, 22.02], [-4.316, 8.11, 22.02], [-1.799, 6.852, 22.02], [0.718, 5.593, 22.02]]}, "notes_on_the_results": {"warnings": ["By PET-MAD's energies of known phases, these two would react, by 0.38 eV an atom. This is their contact before any new phase has grown."]}, "run_times": ["search of a film's placings with PET-MAD (96 atoms): 94 s on 16 vCPUs (AMD EPYC).", "r²SCAN+rVV10 relaxation of a slab, 5 runs (36 to 96 atoms): 36 to 370 s each on 16 vCPUs (AMD EPYC, Intel Xeon).", "r²SCAN+rVV10 levels of a slab (96 atoms): 30 s on 16 vCPUs (AMD EPYC)."]}